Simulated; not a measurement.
{"material": "Fm-3m Rh₂P(111) on Pnma Pt₃Ge₂(100)", "family": "joints between two conductors", "design": {"substrate": "Pt3Ge2", "film": "Rh2P", "fit": 1}, "method": "One abrupt interface between two stoichiometric slabs in vacuum, at 0 K, with the film strained to the substrate. Indices are on the axes of each space group's standard setting. Each crystal was relaxed beforehand in r²SCAN+rVV10 in VASP. The learned potential PET-MAD ranked its faces and endings, and with D3 chose the arrangement, and but for magnetic metals and some other magnets set the film's thinning and inner displacements and each slab's far face, which DFT holds as they are. r²SCAN+rVV10 in our DFT code (PAW, 480 eV, dipole correction) relaxed up to 6 Å on each side of the interface, and the same atoms of each slab alone, for up to three pairs of endings. The values are those of the pair with the highest work of separation less the cost of its two cuts, which is the potential's less what the bare slabs gain in DFT.", "check_against_measurements": {"summary": "The works were compared with published values for 30 pairs. The 6 pairs of solid elements, whose values rest on estimated surface energies, were 0.27 J/m² off (root mean square), but the 24 of a metal on a carbide, nitride or boride, mostly measured as liquid drops and then raised by 28% (the median by which the solid metals' calculated surface energies exceed their liquids' measured surface tensions), were 1.3 J/m² too high on average, and their differences hardly beat predicting none (1.15 against 1.26 J/m²). The work functions of 41 faces, nearly all of elements, were 0.31 eV off, and 0.11 eV too low on average. Works between other compounds, and the distance, are unchecked. About a fifth of the library was added after this comparison: most of its magnets, ordered alloys and semimetals, every crystal of over 24 atoms, and those with Pr, Nd or a noble gas.", "properties": {"work of separation": {"bar": "missed, with an error in a change of 1.18 J/m², against a bar of 0.45 and 1.44 for predicting no change", "least_change_taken_as_resolved": "1.45 J/m²"}, "contact potential": {"bar": "missed, with an error in a change of 0.41 eV, against a bar of 0.30 and 0.82 for predicting no change", "least_change_taken_as_resolved": "0.45 eV"}}}, "warnings": ["Only those faces of Pt₃Ge₂ that have small cells were tried, so it may have one of lower energy.", "Nothing tests how far the two crystals would react in time, or whether this interface could be grown. Other faces, endings or oxygen contents can give very different values."], "substrate": {"formula": "Pt3Ge2", "space_group": "Pnma", "lattice_lengths_A": [12.284, 7.568, 6.879], "face": "(100)", "cells_in_the_ending": 1, "outer_planes_before_relaxing": "Pt₄, Ge₄ at 1.1 Å, Pt₄ at 2.2 Å", "on_the_relaxed_bare_face": "each element's outermost atom lies at a depth of 0.0 Å for Pt and 0.6 Å for Ge", "bare_work_function_eV": 5.07}, "film": {"formula": "Rh2P", "space_group": "Fm-3m", "lattice_lengths_A": [5.498, 5.498, 5.498], "face": "(111)", "cells_in_the_ending": 1, "outer_planes_before_relaxing": "Rh, P at 0.8 Å, Rh at 1.6 Å", "on_the_relaxed_bare_face": "each element's outermost atom lies at a depth of 0.0 Å for Rh and 0.7 Å for P", "note": "The lattice lengths are the unstrained crystal's, and the bare levels the strained film's.", "bare_work_function_eV": 4.67}, "fit": "4 cells of Rh₂P(111) on 1 of Pt₃Ge₂(100), with [1-21] along [001], in 52.1 Å² and 88 atoms; the film is strained by +2.2% and −2.7% in the plane and +0.6% along its normal", "values": {"work_of_separation_J_per_m2": 3.0, "shortest_distance_across_A": 2.51, "contact_potential_eV": -0.4}, "standard_errors": {}, "definitions": {"work_of_separation_J_per_m2": "The energy to part the interface into two relaxed slabs, with the film still strained.", "shortest_distance_across_A": "The shortest distance between an atom of the substrate and one of the film.", "contact_potential_eV": "The film's work function less the substrate's, on the bare faces that join."}, "search": ["the learned potential PET-MAD, with D3's dispersion, relaxed 32 placings of 2 pairs of endings, and has a work of separation of 3.24 J/m² for this one", "Pt₃Ge₂ ends, before relaxing and in one cell of its face, in Pt₄, Ge₄ at 1.1 Å, Pt₄ at 2.2 Å", "Rh₂P ends, before relaxing and in one cell of its face, in Rh, P at 0.8 Å, Rh at 1.6 Å"], "other_endings": ["in the same DFT with Pt₃Ge₂ ending in Pt₂, Ge₄ at 0.4 Å, Pt₂ at 0.8 Å, Pt₄ at 2.4 Å, which ranks 0.14 J/m² behind: contact potential −0.38 eV and work of separation 2.85 J/m², with a bare work function of 5.06 eV for Pt₃Ge₂ and Rh–Ge nearest across (its joined cell's furthest atom, of Ge, moved 0.30 Å)"], "bonding": "shortest distance across 2.51 Å (P–Pt, the film's atom first); contacts within 1.17 times their covalent radii and 0.7 Å of both atoms' shortest: P–Pt 3.8 per nm² at 2.51 Å, Rh–Pt 23.0 per nm² at 2.67–3.19 Å, Rh–Ge 5.8 per nm² at 2.83–3.01 Å", "structure": {"cell_A": [[6.879, 0.0, 0.0], [0.0, 7.568, 0.0], [0.0, 0.0, 38.4]], "symbols": "Pt Pt Ge Ge Ge Ge Pt Pt Pt Pt Pt Pt Ge Ge Ge Ge Pt Pt Pt Pt Pt Pt Ge Ge Ge Ge Pt Pt Pt Pt Pt Pt Ge Ge Ge Ge Pt Pt Pt Pt Rh P Rh Rh P Rh Rh P Rh Rh P Rh Rh P Rh Rh P Rh Rh P Rh Rh P Rh Rh P Rh Rh P Rh Rh P Rh Rh P Rh Rh P Rh Rh P Rh Rh P Rh Rh P Rh", "substrate_atoms": 40, "positions_from_the_learned_potential_A": [[5.72, 1.89, 7.55], [2.88, 1.89, 7.55], [0.86, 3.5, 7.84], [0.86, 0.27, 7.83], [4.29, 4.02, 7.94], [4.3, 7.33, 7.95], [6.3, 5.67, 8.19], [2.31, 5.67, 8.22], [6.03, 0.4, 9.83], [6.02, 3.38, 9.83], [2.56, 0.42, 9.84], [2.56, 3.36, 9.85], [6.03, 5.67, 10.77], [2.57, 5.68, 10.8], [4.31, 1.89, 11.0], [0.83, 1.89, 11.04], [4.31, 7.11, 12.03], [4.31, 4.24, 12.03], [0.84, 7.12, 12.05], [0.85, 4.23, 12.05], [4.45, 1.89, 13.5], [0.67, 1.89, 13.59], [2.54, 3.62, 13.96], [2.54, 0.16, 13.95], [6.05, 3.95, 14.03], [6.05, 7.4, 14.02], [4.12, 5.68, 14.38], [1.03, 5.68, 14.52], [4.28, 0.47, 15.83], [4.28, 3.31, 15.83], [0.87, 0.45, 16.02], [0.88, 3.34, 16.02], [4.27, 5.67, 16.86], [0.92, 5.68, 17.16], [5.96, 1.89, 17.22], [2.61, 1.89, 17.2], [5.88, 7.16, 18.02], [5.88, 4.19, 18.02], [2.77, 7.22, 18.14], [2.78, 4.11, 18.15], [5.67, 7.57, 30.85], [3.36, 7.57, 30.12], [4.5, 1.89, 29.3], [3.29, 7.57, 27.74], [4.43, 1.89, 26.94], [5.56, 7.57, 26.15], [4.37, 1.89, 24.57], [5.5, 0.0, 23.78], [3.2, 0.0, 23.0], [5.41, 0.03, 21.41], [3.17, 0.02, 20.6], [4.3, 1.88, 19.6], [5.67, 3.78, 30.85], [3.36, 3.78, 30.12], [4.5, 5.67, 29.3], [3.29, 3.78, 27.74], [4.43, 5.68, 26.94], [5.56, 3.78, 26.15], [4.37, 5.67, 24.57], [5.49, 3.78, 23.78], [3.2, 3.78, 23.0], [5.4, 3.74, 21.4], [3.17, 3.76, 20.6], [4.34, 5.67, 19.83], [2.23, 1.89, 30.85], [6.8, 1.89, 30.12], [1.06, 3.78, 29.3], [6.73, 1.89, 27.74], [0.99, 3.78, 26.94], [2.12, 1.89, 26.15], [0.92, 3.79, 24.57], [2.07, 1.89, 23.79], [6.66, 1.89, 22.99], [2.06, 1.89, 21.41], [6.6, 1.89, 20.65], [0.8, 3.77, 19.92], [2.23, 5.67, 30.85], [6.8, 5.67, 30.12], [1.06, 7.57, 29.3], [6.73, 5.67, 27.74], [0.99, 7.57, 26.94], [2.12, 5.67, 26.15], [0.92, 7.56, 24.57], [2.07, 5.67, 23.78], [6.64, 5.67, 22.97], [2.06, 5.67, 21.42], [6.58, 5.67, 20.66], [0.8, 0.0, 19.92]], "relaxed_positions_A": [[5.72, 1.89, 7.55], [2.88, 1.89, 7.55], [0.86, 3.5, 7.84], [0.86, 0.27, 7.83], [4.29, 4.02, 7.94], [4.3, 7.33, 7.95], [6.3, 5.67, 8.19], [2.31, 5.67, 8.22], [6.03, 0.4, 9.83], [6.02, 3.38, 9.83], [2.56, 0.42, 9.84], [2.56, 3.36, 9.85], [6.03, 5.67, 10.77], [2.57, 5.68, 10.8], [4.31, 1.89, 11.0], [0.83, 1.89, 11.04], [4.31, 7.11, 12.03], [4.31, 4.24, 12.03], [0.84, 7.12, 12.05], [0.85, 4.23, 12.05], [4.49, 1.89, 13.51], [0.64, 1.89, 13.6], [2.53, 3.6, 13.97], [2.53, 0.18, 13.97], [6.07, 3.97, 14.06], [6.06, 7.39, 14.07], [4.08, 5.67, 14.35], [1.06, 5.68, 14.51], [4.28, 0.47, 15.82], [4.28, 3.31, 15.82], [0.88, 0.45, 16.05], [0.88, 3.33, 16.05], [4.25, 5.67, 16.82], [0.9, 5.68, 17.15], [5.95, 1.89, 17.27], [2.63, 1.89, 17.23], [5.84, 7.14, 18.01], [5.85, 4.21, 18.01], [2.79, 7.21, 18.14], [2.79, 4.14, 18.14], [5.68, 7.57, 30.88], [3.37, 7.57, 30.15], [4.51, 1.89, 29.33], [3.31, 7.57, 27.76], [4.44, 1.89, 26.97], [5.58, 7.57, 26.18], [4.39, 1.89, 24.59], [5.51, 0.0, 23.79], [3.21, 0.0, 23.02], [5.4, 0.06, 21.39], [3.16, 0.01, 20.6], [4.28, 1.89, 19.55], [5.68, 3.78, 30.88], [3.37, 3.78, 30.15], [4.51, 5.67, 29.33], [3.31, 3.78, 27.76], [4.44, 5.68, 26.97], [5.58, 3.78, 26.18], [4.39, 5.67, 24.59], [5.51, 3.78, 23.79], [3.21, 3.78, 23.02], [5.4, 3.72, 21.39], [3.16, 3.77, 20.6], [4.34, 5.67, 19.82], [2.24, 1.89, 30.88], [6.81, 1.89, 30.15], [1.07, 3.78, 29.33], [6.75, 1.89, 27.76], [1.0, 3.78, 26.97], [2.14, 1.89, 26.18], [0.94, 3.79, 24.59], [2.08, 1.89, 23.8], [6.67, 1.89, 22.99], [2.08, 1.89, 21.39], [6.63, 1.89, 20.63], [0.8, 3.79, 19.91], [2.24, 5.67, 30.88], [6.81, 5.67, 30.15], [1.07, 7.57, 29.33], [6.75, 5.67, 27.76], [1.0, 7.57, 26.97], [2.14, 5.67, 26.18], [0.94, 7.56, 24.59], [2.08, 5.67, 23.8], [6.64, 5.67, 22.98], [2.06, 5.67, 21.43], [6.59, 5.67, 20.67], [0.8, -0.02, 19.91]], "largest_force_eV_per_A": 0.016}, "run_times": ["structure search with the learned potential PET-MAD and D3 (88 atoms): 130 s on 16 vCPUs (Intel Xeon).", "r²SCAN+rVV10 relaxation of a slab in our DFT code, 5 runs (40 to 88 atoms): 28 to 160 s each on 16 vCPUs (AMD EPYC).", "r²SCAN+rVV10 single point of a slab in our DFT code, 5 runs (40 to 88 atoms): 40 to 164 s each on 16 vCPUs (AMD EPYC)."]}